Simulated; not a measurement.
{"formula": "Al2CrS4", "space_group": "Imma", "property": "magnetocrystalline anisotropy and orbital moments", "method": {"name": "r²SCAN with spin–orbit coupling, in the projected form, by second variation, without the spins' canting", "program": "dft", "known_error": "Our tests hardly cover such a crystal, and so don't give its error. r²SCAN has no unique form for spins that can tilt. On 60 random magnets with small cells, in the DFT code but with older PAW data and coarser k-meshes, the spin–orbit part in its multicollinear form, which we trust less, differed from the projected form's by a median of 21%, and had the other sign for 6."}, "notes": ["None of the insulators with first-row d³ or high-spin d⁵ ions that we set against measurement had a measured anisotropy over 0.3 meV per magnetic atom. Where the calculated one was larger, PBE and r²SCAN have differed by as much as a factor of two or three.", "The anisotropy is for 0 K, and includes the dipolar energy. We haven't tested the orbital moments against measurements.", "The remaining notes are on the crystal's structure and ground state.", "r²SCAN can give a metal moments that are too large, or that the real one lacks, and can choose the wrong order."], "caution": "Some of these results are doubtful; see the notes after them.", "structure": {"cell": {"a": 6.918, "b": 7.109, "c": 10.378}, "sites": [["Al", "4a", 0, 0, 0], ["Al", "4e", 0, 0.25, 0.6388], ["Cr", "4c", 0.25, 0.25, 0.25], ["S", "8h", 0, 0.0123, 0.2343], ["S", "8i", 0.2394, 0.25, -0.0021]], "relaxed_in": "r²SCAN", "starting_structure": "a calculated one from the Materials Project"}, "values": {"anisotropy_constant_MJ_per_m3": 0.38, "anisotropy_energy_meV_per_magnetic_atom": 0.31, "easy_axis": "c", "hard_axis": "a", "direction_is_clear_of_the_known_error": null, "orbital_moments_μB": {"spins along c": {"Cr": -0.022}, "spins along b": {"Cr": -0.009}}}, "ground_state": {"method": "r²SCAN", "program": "dft", "energy_above_hull_meV_per_atom": 33, "magnetic_order": "antiferromagnetic"}, "notes_on_the_results": {"notes": ["In the calculated order, spins are opposed in all of the Cr–Cr pairs at 3.46 Å. The real crystal's pattern can be another.", "These values may be far off, even in sign, since it is an insulator whose Cr has 4 of one spin's d orbitals, and none of the other's, over 80% full.", "Spin–orbit coupling is added to the collinear state by second variation. In r²SCAN the spin moments within atomic spheres are Cr ±3.30 μB. Without spin–orbit coupling, and on a rough k-mesh, the gap is about 0.2 eV, though the ground state's bands touch or overlap between its points.", "The easiest direction comes out as c. Spins along b cost 0.306 meV per magnetic atom more, and along a, the hardest, 0.329. The barrier between the first two is K = 0.384 MJ/m³, to within about 0.002 from the k-points and their smearing. In our tests on insulators semilocal functionals have missed by as much as this K, so which direction is easiest is in some doubt.", "In meV per magnetic atom, the energy along b less that along c is made of +0.305 from spin–orbit coupling in second variation and +0.001 from the dipolar fields between the atoms (without a sample's shape). Half the change in each element's spin–orbit energy is Al +0.002, Cr +0.326, S −0.021. That splits what two elements cause together equally between them, and would add up to the first part if second order were exact.", "Orbital moments are means over a site's atoms, projected on orthogonalised (Löwdin) atomic orbitals, in second variation, and positive where parallel to the atom's spin.", "The dipolar part is summed over the spin density of the run without spin–orbit coupling. It leaves out each atom's field on itself, taking an atom to be all the points that lie nearest to it. With touching spheres as the atoms, it would be +0.006 meV per magnetic atom, in place of +0.001.", "In its projected form, r²SCAN sees the spin density only along the direction that is being tested, so a tilt of the spins away from that direction has no exchange field. Symmetry lets the spins cant when they lie along some of these directions. The projected form leaves out the energy of that canting, which can exceed the whole anisotropy, and reverse its sign. Second variation in the multicollinear form, which includes canting but can also give an ion a false anisotropy, above all one of spin ½, would make the whole energy along b less that along c +0.348 meV per magnetic atom, in place of +0.306.", "The finest k-mesh has 512 points, with a smearing of 0.05 eV. The directions are compared by their free energies at that smearing. The PAW data and the cutoff, of 528 eV, are the defaults of the DFT code.", "The remaining notes are on the crystal's structure and ground state.", "Learned potentials relaxed some other structures of this formula and put them higher, and DFT didn't calculate them, so one may still be lower.", "The ground state's bands, in r²SCAN, touch or overlap only slightly, and that functional can close a real gap."]}, "run_times": {"this_property": ["r²SCAN single point (14 atoms, 4×4×4 k-mesh, spin-polarised): 32 s on 4 vCPUs (Intel Xeon).", "NumPy and SciPy, dipolar sum over the spin density: 17 s on 4 vCPUs (Intel Xeon).", "r²SCAN single point with force-theorem magnetic anisotropy, continued from the converged state, 2 runs (14 atoms, 4×4×4 k-mesh, 8×8×8 k-mesh for the non-self-consistent bands, spin-polarised): 4.1 to 6.0 min each on 4 vCPUs (Intel Xeon).", "Together these used 44 vCPU-minutes."]}}